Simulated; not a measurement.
{"formula": "CsAgThS3", "space_group": "Cmcm", "property": "spin–orbit splittings at the band edges", "method": {"name": "r²SCAN with spin–orbit coupling", "program": "dft", "known_error": "In our tests on 11 semiconductors with no atom heavier than tellurium, r²SCAN's split-off energies were typically 5% under the measured ones (in Carrier and Wei, arXiv:cond-mat/0403409), while its gaps are usually too narrow, and its spin splittings have had only one test against measurement (Sakano et al., arXiv:1205.3005)."}, "notes": ["The bands, and so the gap, were made self-consistent with spin–orbit coupling, with no atom moved.", "The crystal has an inversion, which with time reversal keeps every level twofold, so no band's spins are split.", "Coordinates of k are in the reciprocal axes of the conventional cell.", "The remaining notes are on the crystal's structure and ground state.", "r²SCAN+rVV10 puts Cu's and Ag's filled d levels too high, so such a compound's gap is typically 0.6 to 1.1 eV too narrow, and can close."], "structure": {"cell": {"a": 4.207, "b": 15.063, "c": 10.738}, "sites": [["Cs", "4c", 0, 0.259, 0.25], ["Ag", "4c", 0, 0.5426, 0.25], ["Th", "4a", 0, 0, 0], ["S", "4c", 0, 0.9435, 0.25], ["S", "8f", 0, 0.3801, 0.5433]], "relaxed_in": "r²SCAN+rVV10", "starting_structure": "a calculated one from the Open Quantum Materials Database"}, "values": {"r²SCAN_gap_without_the_coupling_eV": 2.83, "r²SCAN_gap_with_the_coupling_eV": 2.82, "valence_top_at": "near k = (0, 1, 0.29)", "conduction_bottom_at": "zone-boundary point k = (0, 1, 0)", "valence_spin_splitting_meV": 0, "valence_spin_splitting_coefficient_α_eV_Å": 0, "conduction_spin_splitting_meV": 0, "conduction_spin_splitting_coefficient_α_eV_Å": 0}, "ground_state": {"method": "r²SCAN+rVV10", "program": "dft", "energy_above_hull_meV_per_atom": 0, "magnetic_order": "none"}, "notes_on_the_results": {"notes": ["Without the coupling, the conduction edge at the zone-boundary point k = (0, 1, 0) has three levels within 284 meV. With it, the second pair of levels there lies 273 meV higher than the first, and the third 318 meV higher. The closest fit to one threefold level has a split-off energy of 81 meV. That doesn't count as a value, since they may be unrelated f levels of Th.", "Without the coupling, the valence edge isn't a threefold level that lies clear of the other bands, so it gets no split-off energy."]}, "run_times": {"this_property": ["r²SCAN single point, 2 runs (12 atoms): 13 s (48 k-points) and 19 s (120 k-points) on 4 vCPUs (Intel Xeon).", "r²SCAN single point with band energies (12 atoms, 48 k-points, bands at 53 k-points): 12 s on 16 vCPUs (Intel Xeon).", "r²SCAN single point with band energies, 2 runs (12 atoms, 48 k-points): 16 s (bands at 10 k-points) and 20 s (bands at 26 k-points) on 4 vCPUs (Intel Xeon).", "r²SCAN+SOC single point with band energies (12 atoms, 48 k-points, with a search for the band edges over many further k-points): 11 s on 16 vCPUs (AMD EPYC).", "Together these used 11 vCPU-minutes."]}}